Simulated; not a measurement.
{"formula": "Ba2Cu2PtO6", "space_group": "R-3m", "property": "band gap", "method": {"name": "HSE06, without phonons or spin–orbit coupling, but for the values that name the coupling", "program": "dft", "known_error": "In our tests on nine magnetic oxides of copper, HSE06's gap was always wider than the measured one, by 1.4 eV on average."}, "notes": ["Whether the gap is direct is judged in the zone of the magnetic cell, which is twice as large as the crystal's primitive cell and folds its bands.", "That is with the moments along c, and is only an estimate, since a magnet's band edges may be other states in the two methods.", "The remaining notes are on the crystal's structure and ground state.", "r²SCAN binds monovalent Cu in oxides too weakly against divalent Cu and the metal, by about 0.1 eV for each Cu atom in our test against measurement. So it makes Cu₂O unstable against CuO and Cu, though the real one is stable.", "r²SCAN can choose the wrong magnetic order, or give one to a crystal that really has none."], "caution": "The crystal's structure or ground state is in some doubt; see the notes after the results.", "structure": {"cell": {"a": 5.838, "c": 16.138}, "sites": [["Ba", "6c", 0, 0, 0.2204], ["Cu", "6c", 0, 0, 0.4091], ["Pt", "3a", 0, 0, 0], ["O", "18h", 0.1525, 0.8475, 0.0812]], "relaxed_in": "r²SCAN", "starting_structure": "a calculated one from the Alexandria database"}, "values": {"band_gap_eV": 2.11, "gap_type": "indirect", "least_direct_gap_eV": 2.19, "band_gap_with_spin_orbit_eV": 2.1, "sizes_of_the_largest_moments_within_atomic_spheres_μB": {"Cu": 0.62, "O": 0.12}}, "ground_state": {"method": "r²SCAN", "program": "dft", "energy_above_hull_meV_per_atom": 108, "band_gap_eV": 0.29, "band_gap_with_spin_orbit_eV": 0.28, "magnetic_order": "antiferromagnetic", "kind_of_order_is_decided_in_this_method": false}, "notes_on_the_results": {"notes": ["The gap with spin–orbit coupling is HSE06's, less the 0.01 eV that the coupling takes from the gap in r²SCAN on this structure.", "The coupling changes the ground state's gap by at most a third, and on average narrows its direct gaps by under a third of the least one, so the bands are taken not to be inverted by it.", "The remaining notes are on the crystal's structure and ground state.", "The magnetic order is undecided, since the states that were compared may fill their orbitals differently.", "In its magnetic order, a distortion strains the crystal by up to 2.7% and shifts atoms by up to 0.06 Å, which is averaged out in the structure that is given."]}, "run_times": {"this_property": ["HSE06 single point with band energies, 2 runs (22 atoms, 30 k-points, spin-polarised): 68 s (bands at 8 k-points) and 69 s (bands at 5 k-points) on 16 vCPUs (AMD EPYC)."]}}